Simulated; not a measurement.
{"formula": "Sb8Te9", "space_group": "R-3m", "property": "surface energy and work function", "of": {"face": "(0 0 0 1)", "terminations": ["Sb, with Sb at 1.53 Å beneath it as cut", "Te, with Sb at 1.70 Å, Te at 3.67 Å, Sb at 5.64 Å, Te at 7.33 Å, Te at 10.29 Å, Sb at 11.98 Å, Te at 13.96 Å, Sb at 15.93 Å, Te at 17.62 Å and Te at 20.58 Å beneath it as cut"]}, "method": {"name": "r²SCAN+rVV10 on a slab", "program": "dft", "known_error": "In our r²SCAN tests, work functions were 0.2 eV too low on average and up to 0.7 (37 faces of 16 crystals), and five elements' mean surface energies within 21% of measurement; compounds' are untested."}, "notes": ["The surface stress is rough: in our test on one face of a metal, it went from 0.8 to 1.9 N/m with the mesh and the thickness.", "Layers, chains or molecules can stay where the learned potential left them, with forces under the limit, so the outer atoms' moves are unsure.", "The cut breaks only long contacts, 18.8 Sb–Te (3.59 Å) per nm², for the two new faces together.", "The slab's two sides differ, so its energy and stress are their means, and any pair of numbers is in the order of the terminations.", "The slab is bare and stoichiometric. A learned potential (PET-OMat) chose its cut and starting positions, from which r²SCAN+rVV10 relaxed it, with its middle held. A reconstruction may have been missed, and no other thickness was tried.", "The values leave out spin–orbit coupling."], "caution": "Some of these results are doubtful; see the notes after them.", "values": {"mean_surface_energy_J_per_m2": 0.21, "work_function_eV": null, "mean_tensile_surface_stress_averaged_over_directions_N_per_m": 0.7, "outer_atoms_move_out_from_slab_middle_A": [{"Sb": 0.01}, {"Te": -0.01}]}, "structure": {"cell": {"a": 4.293, "c": 103.94}, "sites": [["Sb", "6c", 0, 0, 0.1179], ["Sb", "6c", 0, 0, 0.174], ["Sb", "6c", 0, 0, 0.3523], ["Sb", "6c", 0, 0, 0.4133], ["Te", "3a", 0, 0, 0], ["Te", "6c", 0, 0, 0.0637], ["Te", "6c", 0, 0, 0.2343], ["Te", "6c", 0, 0, 0.2981], ["Te", "6c", 0, 0, 0.4676]], "relaxed_in": "r²SCAN+rVV10", "starting_structure": "a measured one from the Crystallography Open Database", "slab": {"atoms": 17, "thickness_A": 34.6, "surface_cell": {"a": 4.29, "b": 4.29, "gamma": 120.0}}}, "ground_state": {"method": "r²SCAN+rVV10", "program": "dft", "energy_above_hull_meV_per_atom": 3, "magnetic_order": "none"}, "notes_on_the_results": {"notes": ["The crystal has next to no gap, but the slab has one of 0.28 eV, and its Fermi level is taken at the middle of that. So its levels are unreliable, and aren't given as values.", "Another cut of this face gives 0.17 J/m², as the mean of its two sides.", "The remaining notes are on the crystal's structure and ground state.", "The ground state's bands, in r²SCAN+rVV10, touch or overlap only slightly, and that functional can close a real gap."]}, "run_times": {"this_property": ["The learned potential PET-OMat, first guess at the structure, which DFT may not use (17 atoms): 10 s on 4 vCPUs (AMD EPYC).", "The learned potential PET-OMat, screening and relaxations of candidate slabs, 2 runs: 4.0 min (at most 173 atoms, 1 face) and 7.8 min (at most 128 atoms, 15 faces) on 16 vCPUs (AMD EPYC).", "r²SCAN+rVV10 relaxation in a fixed cell, 2 runs (17 atoms, 81 k-points, cell with vacuum): 23 s (5 steps) and 29 s (6 steps) on 16 vCPUs (AMD EPYC).", "r²SCAN+rVV10 single point, 3 runs (17 atoms): from 13 s (169 k-points, cell with vacuum) to 32 s (338 k-points) on 16 vCPUs (AMD EPYC), summing to 61 s.", "r²SCAN+rVV10 single point with band energies (17 atoms, 169 k-points, bands at 16 k-points, cell with vacuum): 28 s on 16 vCPUs (AMD EPYC).", "Together these used 3.8 vCPU-hours.", "These runs were for 2 cuts of its faces together."]}}